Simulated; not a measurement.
{"formula": "LaOBr", "space_group": "P4/nmm", "property": "lattice thermal conductivity", "of": {"temperature_K": 300}, "method": {"name": "the phonons' Boltzmann equation with three-phonon, four-phonon and isotope scattering, and wave-like tunnelling between branches, on forces from r²SCAN", "program": "The DFT code, phono3py 4.13 and FourPhonon 1.3, with our own scripts for the force constants", "known_error": "In our test of r²SCAN near 300 K on 44 crystals that are bonded in three dimensions, it lay typically 13% above single crystals' measured values and 50% above polycrystals', and one in ten was off by a factor of 2."}, "notes": ["The conductivity is a mean over directions, for the perfect lattice as it is at 0 K, whether or not that survives to this temperature.", "The force constants were fitted to the forces in 108 randomly displaced supercells, with Born charges found by perturbation theory with r²SCAN.", "The strongest bonds set the cubic forces' share, which says little of a loosely held atom.", "The carriers' medians are weighted by the heat that each mode carries, and that of the free path needn't be the product of the other two. These medians follow whichever modes still carry the heat, so more scattering can raise them.", "The carriers' speed along a direction is only its part that way, and the figures that name no direction are of the mean.", "Branches are counted from the lowest at each wavevector.", "The phonons' mesh has 2,025 wavevectors, and a listed mode's share of the heat is that of all its equivalent wavevectors together. The modes nearest Γ also stand for the longer waves that the mesh misses, so their shares, and those of the lowest frequencies, depend on the mesh.", "Tunnelling between branches is in the conductivity, and is left out of the shares of the heat and of the medians.", "The grains' walls are taken to scatter every phonon. The values by axis within one grain have the bulk crystal's tunnelling.", "Wavevectors q are in the reciprocal axes of the conventional cell.", "The remaining notes are on the crystal's structure and ground state.", "The gap in r²SCAN is typically 20 to 30% too narrow, by our tests."], "values": {"conductivity_W_per_m_K": 5.0, "conductivity_by_axis_W_per_m_K": {"a": 6.7, "b": 6.7, "c": 1.8}, "isotopically_pure_conductivity_W_per_m_K": 5.1, "conductivity_in_100_nm_grains_W_per_m_K": 4.0, "conductivity_by_axis_within_one_100_nm_grain_W_per_m_K": {"a": 5.2, "b": 5.2, "c": 1.5}, "frequency_below_which_heat_is_carried_in_100_nm_grains_cm-1": {"50%": 71, "90%": 339}, "percent_of_heat_by_the_lowest_three_branches_in_100_nm_grains": 60, "lattice_thermal_diffusivity_mm2_per_s": 3.0, "isochoric_heat_capacity_MJ_per_m3_K": 1.71, "heat_carriers": {"median_free_path_nm": 20, "median_speed_km_per_s": 2.4, "median_lifetime_ps": 8.3, "percent_of_heat_capacity_that_carries_half_the_heat": 4.4}, "heat_carriers_along_the_best_direction": {"median_speed_km_per_s": 2.0, "median_lifetime_ps": 8.2, "percent_of_heat_capacity_that_carries_half_the_heat": 2.7}, "heat_carriers_along_the_worst_direction": {"median_speed_km_per_s": 1.1, "median_lifetime_ps": 8.6, "percent_of_heat_capacity_that_carries_half_the_heat": 2.3}, "frequency_below_which_heat_is_carried_cm-1": {"50%": 62, "90%": 329}, "percent_of_heat_by_frequency_cm-1": {"0 to 50": 34, "50 to 100": 39, "100 to 150": 10, "150 to 200": 2, "200 to 250": 0, "250 to 300": 1, "300 to 350": 8, "350 to 400": 4, "over 400": 2}, "percent_of_heat_by_branch": {"1": 25, "2": 22, "3": 21, "4": 3, "5": 3, "6": 2, "7 to 18": 25}, "modes_that_carry_the_most_heat": [{"branch": 3, "at": "q = (1/15, 0, 0)", "equivalent_wavevectors": 4, "frequency_cm-1": 25, "speed_km_per_s": 4.5, "lifetime_ps": 78, "percent_of_heat": 3.9}, {"branch": 2, "at": "q = (1/15, 1/15, 0)", "equivalent_wavevectors": 4, "frequency_cm-1": 20, "speed_km_per_s": 2.6, "lifetime_ps": 140, "percent_of_heat": 1.9}, {"branch": 3, "at": "q = (1/15, 0, 1/9)", "equivalent_wavevectors": 8, "frequency_cm-1": 29, "speed_km_per_s": 4.2, "lifetime_ps": 20, "percent_of_heat": 1.4}, {"branch": 3, "at": "q = (2/15, 1/15, 1/9)", "equivalent_wavevectors": 16, "frequency_cm-1": 56, "speed_km_per_s": 3.8, "lifetime_ps": 12, "percent_of_heat": 1.1}, {"branch": 2, "at": "q = (1/15, 0, 0)", "equivalent_wavevectors": 4, "frequency_cm-1": 16, "speed_km_per_s": 3.0, "lifetime_ps": 43, "percent_of_heat": 1.0}, {"branch": 2, "at": "q = (2/15, 1/15, 1/9)", "equivalent_wavevectors": 16, "frequency_cm-1": 35, "speed_km_per_s": 2.6, "lifetime_ps": 22, "percent_of_heat": 0.9}, {"branch": 2, "at": "q = (1/15, 1/15, 1/9)", "equivalent_wavevectors": 8, "frequency_cm-1": 23, "speed_km_per_s": 2.5, "lifetime_ps": 35, "percent_of_heat": 0.8}, {"branch": 3, "at": "q = (1/15, 1/15, 0)", "equivalent_wavevectors": 4, "frequency_cm-1": 36, "speed_km_per_s": 4.5, "lifetime_ps": 19, "percent_of_heat": 0.8}], "heat_capacity_weighted_anharmonic_linewidth_percent_of_frequency": 1.9, "cubic_forces_at_classical_thermal_displacements_percent_of_harmonic": 14, "four_phonon_percent_of_heat_carrying_phonons_scattering": 9, "tunnelling_percent_of_conductivity": 3}, "structure": {"origin_choice": 2, "cell": {"a": 4.142, "c": 7.647}, "sites": [["La", "2c", 0.25, 0.25, 0.1572], ["O", "2a", 0.75, 0.25, 0], ["Br", "2c", 0.25, 0.25, 0.6427]], "relaxed_in": "r²SCAN", "starting_structure": "a measured one from the Crystallography Open Database"}, "ground_state": {"method": "r²SCAN", "program": "dft", "energy_above_hull_meV_per_atom": 0, "magnetic_order": "none"}, "notes_on_the_results": {"notes": ["The conductivity would be 13% higher without four-phonon scattering, and 6% lower in the relaxation-time approximation.", "Our own correction for the longest sound waves, which phono3py's mesh samples poorly, gives 5% of the conductivity.", "Tunnelling isn't calculated again for the mean values without four-phonon scattering, with one isotope of each element and in grains, but is held at 0.13 W/(m K).", "By the fitted force constants, the lowest optical mode at Γ is 90 cm⁻¹, moving the atoms mostly perpendicular to c, with 66% of its kinetic energy on Br and 33% on La; and the lowest mode of the waves that double the cell, at Z, is 33 cm⁻¹, moving the atoms mostly along c, with 69% of its kinetic energy on La and 23% on Br. Under 40 cm⁻¹ the fit can be off by tens of cm⁻¹, and can hide a weak instability.", "A separate calculation of its harmonic spectrum, by frozen waves, found no imaginary mode at its own wavevectors."]}, "run_times": {"this_property": ["Drawing of randomly displaced supercells: 2 s on 4 vCPUs (AMD EPYC).", "r²SCAN single point, 112 runs: from 8 s (18 atoms, 6 k-points) to 29 s (30 atoms, 10 k-points) on 4 vCPUs (AMD EPYC), summing to 33 min.", "r²SCAN DFPT permittivity and Born charges with their ground state (6 atoms, 64 k-points, further k-points of its own for the field's response): 14 s on 4 vCPUs (Intel Xeon).", "phono3py and FourPhonon, phonon Boltzmann transport with three-phonon scattering and randomly sampled four-phonon processes, after a fit of force constants to given forces (6 atoms, 2,025 three-phonon q-points): 4.6 min on 16 vCPUs (Intel Xeon).", "Together these used 3.4 vCPU-hours."]}}